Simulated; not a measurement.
{"formula": "BaCa2Cu", "space_group": "Cmcm", "property": "Bader charges", "method": {"name": "r²SCAN, with Bader's analysis of the density", "program": "our DFT code", "known_error": "In our tests on over 100 crystals, our DFT code's and VASP's mean charges of an element differed by 0.01 e in the median, and by about 0.3 e at most, in perchlorates, where our DFT code's match a calculation with all the electrons."}, "notes": ["A Bader charge is not an oxidation state: in a salt it's usually smaller, and in an alloy it also counts how the atoms share the space.", "Our own script averages the atoms' charges, and gives any maximum of the density on a bond between two like atoms of a non-metal or metalloid to those atoms.", "Electrons between the atoms, as in an electride, count as an atom's unless the density has a maximum there."], "values": {"mean_charges_e": {"Ba": 0.79, "Ca": 0.81, "Cu": -2.34}, "mean_basin_volumes_Å3": {"Ba": 38.9, "Ca": 29.3, "Cu": 52.4}, "electrons_outside_the_atoms_per_formula_unit": 0.07}, "structure": {"cell": {"a": 4.147, "b": 13.318, "c": 10.957}, "sites": [["Ba", "4c", 0, 0.0898, 0.25], ["Ca", "8f", 0, 0.3557, 0.0736], ["Cu", "4c", 0, 0.7777, 0.25]], "relaxed_in": "r²SCAN", "starting_structure": "a calculated one from the Alexandria database"}, "ground_state": {"method": "r²SCAN", "program": "our DFT code", "energy_above_hull_meV_per_atom": 84, "magnetic_order": "none"}, "notes_on_the_results": {"notes": ["The density has maxima away from the nuclei, whose 0.07 electrons per formula unit belong to no atom."]}, "run_times": {"this_property": ["Our DFT code, r²SCAN single point with Bader charges (8 atoms, 288 k-points): 34 s on 4 vCPUs (AMD EPYC)."]}}